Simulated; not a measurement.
{"formula": "Ag3SF", "space_group": "R3", "property": "infrared spectrum", "method": {"name": "r²SCAN, from the harmonic vibrations at Γ and the Born charges", "program": "dft", "known_error": "In our tests of r²SCAN on 200 measured infrared and Raman lines of 41 crystals, half of the frequencies were within 1.6% and nine in ten within 7%, soft ones worst, but no intensity was compared with a measurement."}, "notes": ["By symmetry, the optical modes are 4A + 4E, seen in both Raman and infrared spectra.", "Only a few kinds of bond are examined in naming a mode's motion, so it may also stretch others.", "The lines are at their harmonic, transverse frequencies. Stability away from Γ wasn't calculated. Intensities are areas, averaged over directions and for a mole of the formula as it's written. A relative one has the largest as 100. Brackets give the direction of the field that is absorbed. Only the main shares of the kinetic energy are given.", "The remaining notes are on the crystal's structure and ground state.", "r²SCAN puts Cu's and Ag's filled d levels too high, so such a compound's gap is typically 0.6 to 1.1 eV too narrow, and can close."], "caution": "The crystal's structure or ground state is in some doubt; see the notes after the results.", "structure": {"cell": {"a": 6.124, "c": 8.911}, "sites": [["Ag", "9b", 0.0073, 0.2827, 0], ["S", "3a", 0, 0, 0.2002], ["F", "3a", 0, 0, 0.6123]], "relaxed_in": "r²SCAN", "starting_structure": "a calculated one, made by putting other elements into a structure from the Materials Project or the Crystallography Open Database and relaxing it with the learned potential PET-OMat"}, "values": {"infrared_active_lines": 8, "strongest_line_cm-1": 226, "its_intensity_km_per_mol": 535, "total_intensity_km_per_mol": 748, "highest_polar_longitudinal_frequency_cm-1": 303, "lines": [{"frequency_cm-1": 52, "symmetry": "A (∥ c)", "relative_intensity": 8, "raman_active": true, "kinetic_energy": "F 54%, Ag 46%"}, {"frequency_cm-1": 58, "symmetry": "E (⊥ c)", "relative_intensity": 0, "raman_active": true, "kinetic_energy": "Ag 97%"}, {"frequency_cm-1": 62, "symmetry": "A (∥ c)", "relative_intensity": 1, "raman_active": true, "kinetic_energy": "Ag 86%"}, {"frequency_cm-1": 76, "symmetry": "E (⊥ c)", "relative_intensity": 2, "raman_active": true, "kinetic_energy": "Ag 88%"}, {"frequency_cm-1": 132, "symmetry": "A (∥ c)", "relative_intensity": 4, "raman_active": true, "kinetic_energy": "Ag 62%, F 36%"}, {"frequency_cm-1": 226, "symmetry": "E (⊥ c)", "relative_intensity": 100, "raman_active": true, "kinetic_energy": "F 48%, S 36%, Ag 15%", "motion": "stretches Ag–F"}, {"frequency_cm-1": 290, "symmetry": "A (∥ c)", "relative_intensity": 9, "raman_active": true, "kinetic_energy": "S 80%, Ag 20%"}, {"frequency_cm-1": 291, "symmetry": "E (⊥ c)", "relative_intensity": 15, "raman_active": true, "kinetic_energy": "S 44%, F 43%", "motion": "stretches Ag–F"}]}, "ground_state": {"method": "r²SCAN", "program": "dft", "energy_above_hull_meV_per_atom": 27, "magnetic_order": "none"}, "notes_on_the_results": {"notes": ["The Born charges, as means over directions and each element's atoms, are 1.01 for Ag, −1.30 for S and −1.72 for F. A line's dipole needn't follow from the mean Born charges, since their principal values run from 0.40 to 1.41 for Ag and from −2.05 to −1.06 for F.", "The remaining notes are on the crystal's structure and ground state.", "The crystal's relaxation moved far from the starting structure.", "Another structure of this formula, one from Alexandria in space group P2_1/c, lies 20 meV per atom below the crystal."]}, "run_times": {"this_property": ["r²SCAN DFPT Γ-point phonons, permittivity and Born charges with their ground state (5 atoms, 250 k-points, further k-points of its own for the field's response): 3.3 min on 4 vCPUs (Intel Xeon Platinum 8175M).", "r²SCAN DFPT Γ-point phonons with their ground state (5 atoms, 896 k-points): 2.0 min on 4 vCPUs (Intel Xeon 6975P-C).", "Together these used 21 vCPU-minutes."]}}